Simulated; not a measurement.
{"reaction": "[TiH4]2 → 2 TiH4", "what": "Splitting the dimer of titanium tetrahydride, in the gas", "about": "Each species is calculated as one uncharged molecule in vacuum, in its lowest form found, whatever its form in a real solid, liquid or vapour. Molecules are chosen to fill series, and some have never been made.", "series": ["Splitting the dimer of MH4, in the gas", "Splitting the dimer of TiZ4, in the gas"], "method": {"program": "The DFT code, in Gaussian basis sets, with all electrons and scalar relativity (X2C).", "structures": "Shapes, conformers and spins were searched with the learned potential OrbMol-v2. The lowest few of each spin were then relaxed in PBE0-D3(BJ), which also gave the harmonic vibrations. That used x2c-TZVPPall on C and H, and the energies' basis on other atoms.", "energies": "Single points on those structures, each with a search for lower electronic states, in x2c-TZVPPall (quadruple zeta from K on) with added diffuse functions, and with no counterpoise correction. Open shells are unrestricted, and so is a singlet where that lowers it. Each species has the spin that is lowest in ωB97M-V, which is the main method. ωB97M(2) is a double hybrid.", "CCSD(T)": "On restricted Hartree–Fock orbitals, in x2c-TZVPPall, plus MP2's change on going to x2c-QZVPPall with added diffuse functions. Hf to Hg instead have cc-pwCVTZ-PP and cc-pwCVQZ-PP, with core potentials. The valence is correlated, with any shells just under it, and the rest is frozen. It isn't extrapolated to a complete basis.", "thermal_terms": "An ideal gas at 1 bar, of rigid rotors with PBE0-D3(BJ)'s unscaled harmonic vibrations. The entropy of modes under about 100 cm⁻¹ is damped by Grimme's formula. Only one conformer counts, so entropies and free energies of floppy molecules are rough. All the methods share these terms, and the spin–orbit shift.", "charges_and_bond_orders": "Intrinsic charges and spin populations come from the DFT code's own form of intrinsic atomic orbitals, and bond orders are Wiberg–Mayer indices in similar orbitals.", "spin_orbit_coupling": "Only degenerate radicals' first-order lowering is counted, from their PBE0 orbitals, or for a free atom from the DFT code's built-in PBE atom."}, "check_against_measurements": "This reaction counts as unchecked, as the check had too few cases like it. On 20 measured enthalpies of splitting dimers (halides of Li, Na, K, Al, Ga, In, Sn and Fe, and Al2Me6), ωB97M-V is off by a mean of 5 kJ/mol (3.1%), and passes the marks that were set beforehand.", "check_of_the_search": "Of 139 random reactions that were searched again, with 2.5 times the effort and other random starts, 0 of 263 species and 2 of 32 saddles came out over 4 kJ/mol lower. The largest fall in a barrier was 41 kJ/mol (13%). The reaction enthalpies moved by a mean of 0.1 kJ/mol (0.04%). That leaves out 1 whose repeat hadn't ended.", "doubts": ["Some of these results are doubtful; see the notes after them."], "products_less_reactants": {"enthalpy_at_298_K_kJ_per_mol": {"ωB97M-V": 159.1, "PBE0-D3(BJ)": 193.4, "r²SCAN-D4": 192.9, "ωB97M(2)": 202.3, "CCSD(T)": 208.4}, "agreement": "The 5 values agree on its sign. They span 49 kJ/mol, or 31% of ωB97M-V's.", "its_parts_kJ_per_mol": {"ωB97M-V electronic energy": 175.9, "spin–orbit shift": 0.0, "PBE0-D3(BJ) zero-point energy": -22.9, "heating to 298 K": 6.1}, "PBE0-D3(BJ)_entropy_at_298_K_J_per_mol_K": 130, "ωB97M-V_Gibbs_energy_at_1_bar_kJ_per_mol": {"298 K": 120, "500 K": 94, "700 K": 67}, "D3(BJ)_dispersion's_part_of_PBE0's_value_kJ_per_mol": 10.0}, "ceilings_on_the_rate": {"method": "A rough ceiling, as no path was searched: the equilibrium constant, times the rate at which the two products would rejoin if every collision of hard spheres 5 Å across did so, and at most kT/h. A barrier to rejoining, a change of spin or the need to line up makes the real rate lower, perhaps by powers of ten. It's the forward rate alone, in the high-pressure limit, so a small molecule at a reactor's pressure can be far slower, and a surface far faster. The rates aren't checked against measurements, and an error of 10 kJ/mol changes one 8-fold at 300 °C. The methods share their entropies, whose error can be tenfold too, and isn't in the spread.", "200 °C": {"log10_of_the_rate_per_s": {"ωB97M-V": -1.2, "PBE0-D3(BJ)": -4.9, "r²SCAN-D4": -4.9, "ωB97M(2)": -5.9, "CCSD(T)": -6.6}, "spread_across_methods_in_powers_of_ten": 5.4, "in_ωB97M-V": {"set_by": "the products' parting", "ΔH_kJ_per_mol": 160, "log10_of_the_prefactor_of_exp(−ΔH/RT)_per_s": 16.5}}, "300 °C": {"log10_of_the_rate_per_s": {"ωB97M-V": 1.9, "PBE0-D3(BJ)": -1.2, "r²SCAN-D4": -1.2, "ωB97M(2)": -2.1, "CCSD(T)": -2.6}, "spread_across_methods_in_powers_of_ten": 4.5, "in_ωB97M-V": {"set_by": "the products' parting", "ΔH_kJ_per_mol": 160, "log10_of_the_prefactor_of_exp(−ΔH/RT)_per_s": 16.4}}, "400 °C": {"log10_of_the_rate_per_s": {"ωB97M-V": 4.0, "PBE0-D3(BJ)": 1.3, "r²SCAN-D4": 1.4, "ωB97M(2)": 0.7, "CCSD(T)": 0.2}, "spread_across_methods_in_powers_of_ten": 3.8, "in_ωB97M-V": {"set_by": "the products' parting", "ΔH_kJ_per_mol": 159, "log10_of_the_prefactor_of_exp(−ΔH/RT)_per_s": 16.4}}}, "species": [{"species": "[TiH4]2", "name": "titanium tetrahydride dimer", "formula": "H8Ti2", "spin": "singlet", "starts_relaxed": {"by the learned potential": 56, "by DFT, until clearly higher": 4}, "in_PBE0-D3(BJ)": {"bonds_to_the_centre": [{"ligand": "H", "count": 3, "distances_Å": {"Ti–H": 1.702}, "bond_order": 0.86, "relaxed_force_constant_N_per_m": 168, "ligand's_intrinsic_charge_e": -0.29}, {"ligand": "H", "count": 2, "binds": "bridging", "distances_Å": {"Ti–H": [1.739, 1.865]}, "sum_of_those_bonds'_orders": 0.83, "ligand's_intrinsic_charge_e": -0.2}, {"ligand": "H", "count": 2, "distances_Å": {"Ti–H": 1.691}, "bond_order": 0.85, "relaxed_force_constant_N_per_m": 174, "ligand's_intrinsic_charge_e": -0.27}, {"ligand": "H", "count": 1, "binds": "bridging", "distances_Å": {"Ti–H": [1.774, 1.883]}, "sum_of_those_bonds'_orders": 0.83, "ligand's_intrinsic_charge_e": -0.3}], "angles_degrees": {"H–Ti–H": [64, 67, 70, 109, 110, 122, 123, 125]}, "distance_between_the_centres_Å": 2.745, "bond_order_between_the_centres": 0.49, "centre's_charge_e": {"intrinsic": 1.06, "Bader": 1.85}, "dipole_moment_D": 4.28, "highest_filled_level_eV": -7.96, "orbital_gap_eV": 4.56, "zero_point_energy_kJ_per_mol": 140.0, "entropy_at_298_K_J_per_mol_K": 316, "strongest_harmonic_infrared_bands_[cm⁻¹,km/mol]": [[612, 252], [1601, 987], [1699, 405], [1708, 307], [1744, 399]], "atoms_Å": "Ti 0.000 0.000 0.000; H -0.721 1.412 0.620; H 1.352 -0.409 0.955; H -1.108 -1.291 0.016; H -0.027 1.325 -1.311; Ti 0.780 0.466 -2.590; H 0.459 2.076 -2.991; H 0.063 -0.680 -3.606; H 1.556 0.012 -1.061; H -0.303 -0.598 -1.740"}}, {"species": "TiH4", "name": "titanium tetrahydride", "formula": "H4Ti", "spin": "singlet", "starts_relaxed": {"by the learned potential": 16, "by DFT, until clearly higher": 3}, "in_PBE0-D3(BJ)": {"bonds_to_the_centre": [{"ligand": "H", "count": 4, "distances_Å": {"Ti–H": 1.694}, "bond_order": 0.91, "relaxed_force_constant_N_per_m": 179, "ligand's_intrinsic_charge_e": -0.3}], "angles_degrees": {"H–Ti–H": [109, 110]}, "centre's_charge_e": {"intrinsic": 1.22, "Bader": 1.91}, "dipole_moment_D": 0.01, "highest_filled_level_eV": -8.81, "orbital_gap_eV": 5.99, "zero_point_energy_kJ_per_mol": 58.5, "entropy_at_298_K_J_per_mol_K": 223, "strongest_harmonic_infrared_bands_[cm⁻¹,km/mol]": [[516, 477], [1746, 1404]], "atoms_Å": "Ti 0.000 0.000 0.000; H 1.231 -0.930 -0.698; H 0.522 1.606 0.144; H -0.375 -0.618 1.533; H -1.376 -0.061 -0.985"}}], "notes_on_the_results": {"doubts": ["ωB97M-V's reaction energy is 49 kJ/mol below CCSD(T)'s 225 (both electronic), so the main value is unsure."], "remarks": ["The dimer is bridged by 3 H."]}, "run_times": ["search over shapes, conformers and spins, with the learned potential OrbMol-v2, 2 runs (5 to 10 atoms): 15 to 75 s each on 4 vCPUs (AMD EPYC).", "PBE0-D3(BJ) relaxations and vibrations, in the DFT code, 2 runs (5 to 10 atoms): 73 to 222 s each on 4 vCPUs (AMD EPYC).", "single points in four functionals, with PBE0's charges and bond orders, in the DFT code, 2 runs (5 to 10 atoms): 21 to 179 s each on 4 vCPUs (AMD EPYC).", "CCSD(T) in a triple-zeta basis, and MP2 in a quadruple-zeta one, in the DFT code (10 atoms): 49 s on 8 vCPUs (AMD EPYC).", "CCSD(T) in a triple-zeta basis, and MP2 in a quadruple-zeta one, in the DFT code (5 atoms): 6 s on 4 vCPUs (AMD EPYC)."]}